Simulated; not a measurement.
{"formula": "Y2Cu3ZnAl4", "space_group": "P-4m2", "property": "Bader charges", "method": {"name": "r²SCAN, with Bader's analysis of the density", "program": "our DFT code", "known_error": "In our tests on over 100 crystals, our DFT code's and VASP's mean charges of an element differed by 0.01 e in the median, and by about 0.3 e at most, in perchlorates, where our DFT code's match a calculation with all the electrons."}, "notes": ["Sites are numbered by element in the order of the structure's list, and are given only where an element's atoms differ by 0.05 e or more.", "A Bader charge is not an oxidation state: in a salt it's usually smaller, and in an alloy it also counts how the atoms share the space.", "Our own script averages the atoms' charges, and gives any maximum of the density on a bond between two like atoms of a non-metal or metalloid to those atoms.", "Electrons between the atoms, as in an electride, count as an atom's unless the density has a maximum there."], "values": {"mean_charges_e": {"Y": 1.67, "Cu": -2.1, "Zn": -1.19, "Al": 1.04}, "charges_of_unlike_sites_e": {"Cu1": -1.36, "Cu2": -2.47, "Al1": 1.18, "Al2": 1.17, "Al3": 0.9}, "mean_basin_volumes_Å3": {"Y": 16.1, "Cu": 24.4, "Zn": 21.2, "Al": 11.7}}, "structure": {"cell": {"a": 4.124, "c": 10.203}, "sites": [["Y", "2g", 0, 0.5, 0.2506], ["Cu", "1a", 0, 0, 0], ["Cu", "2g", 0, 0.5, 0.6313], ["Zn", "1b", 0.5, 0.5, 0], ["Al", "1c", 0.5, 0.5, 0.5], ["Al", "1d", 0, 0, 0.5], ["Al", "2g", 0, 0.5, 0.8634]], "relaxed_in": "r²SCAN", "starting_structure": "a calculated one from the Alexandria database"}, "ground_state": {"method": "r²SCAN", "program": "our DFT code", "energy_above_hull_meV_per_atom": 33, "magnetic_order": "none"}, "run_times": {"this_property": ["Our DFT code, r²SCAN single point with Bader charges (10 atoms, 486 k-points): 30 s on 4 vCPUs (AMD EPYC)."]}}